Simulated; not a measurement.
{"formula": "K2UO2Br4", "space_group": "C2/m", "property": "effective masses", "method": {"name": "r²SCAN+rVV10 without spin–orbit coupling or phonons, as the bare bands' conductivity masses, averaged over each edge's carriers at 300 K", "program": "The DFT code and BoltzTraP2 26.3.1"}, "notes": ["A carrier's mass is the harmonic mean over directions.", "The distance to the next band is the least at one k-point, among the states within 0.1 eV of the edge.", "A density-of-states mass gives the effective density of states at 300 K, and can lie under the conductivity mass where a band isn't parabolic.", "Values are capped at 50 mₑ. A heavier mass is only rough, and the interpolation's noise can make it far too light.", "In reality an actinide's 5f bands are much changed by spin–orbit coupling and by correlation, which are left out, so the figures for any edge that is made of them are only a rough guide.", "Coordinates of k are in the reciprocal axes of the conventional cell.", "The remaining notes are on the crystal's structure and ground state.", "Where empty 5f levels set the gap, that in r²SCAN+rVV10 can be far narrower than a hybrid functional's, and we haven't tested it against measurement.", "With spin–orbit coupling a gap in r²SCAN+rVV10 is usually too narrow, so it needn't be nearer the real one than the gap without."], "caution": "Some of these results are doubtful; see the notes after them.", "structure": {"cell": {"a": 11.574, "b": 7.823, "c": 5.583, "beta": 93.24}, "sites": [["K", "4i", 0.3471, 0, 0.726], ["U", "2a", 0, 0, 0], ["O", "4i", 0.113, 0, 0.2264], ["Br", "8j", 0.1179, 0.2627, 0.7632]], "relaxed_in": "r²SCAN+rVV10", "starting_structure": "a calculated one, made by putting other elements into a structure from the Materials Project or the Crystallography Open Database and relaxing it with the learned potential PET-OMat"}, "values": {"electron_mass_mₑ": "over 50", "electron_masses_by_direction_mₑ": {"along b": 49, "at 7° from c": "over 50", "at 7° from the normal to the bc plane": "over 50"}, "electron_density_of_states_mass_mₑ": 39, "effective_density_of_conduction_states_at_300_K_per_cm3": 6e+21, "conduction_bottom_at": "zone-boundary point k = (0, 0, 0.5)", "distance_to_the_next_conduction_band_eV": 0.02, "hole_mass_mₑ": 2.3, "hole_masses_by_direction_mₑ": {"at 19° from [101]": 0.79, "along b": 31, "at 19° from [10−1]": "over 50"}, "hole_density_of_states_mass_mₑ": 13, "effective_density_of_valence_states_at_300_K_per_cm3": 1.1e+21, "valence_top_at": "near k = (0.22, 0, 0.39)", "distance_to_the_next_valence_band_eV": 0.05}, "ground_state": {"method": "r²SCAN+rVV10", "program": "dft", "energy_above_hull_meV_per_atom": 0, "magnetic_order": "none"}, "notes_on_the_results": {"notes": ["The conduction band comes within 0.02 eV of its bottom at a point near k = (0.22, 0, 0.39) too.", "Electrons, whose edge lies at the zone-boundary point k = (0, 0, 0.5): 49.0 mₑ along b, 290 at 7° from c and 1600 at 7° from the normal to the bc plane, with a harmonic mean of 120. Their band comes within 0.02 eV of that edge at a point near k = (0.22, 0, 0.39), where the gap counts as direct. Their density-of-states mass, with all bands and valleys, is 38.7 mₑ. At the edge's own wavevector, the next band lies 0.08 eV higher. Among the states within 0.1 eV of the edge, that vertical distance falls to about 0.02 eV.", "Holes, whose edge lies at a point near k = (0.22, 0, 0.39): 0.79 mₑ at 19° from [101], 31.2 along b and 230 at 19° from [10−1], with a harmonic mean of 2.30. Their density-of-states mass, with all bands and valleys, is 12.7 mₑ. At the edge's own wavevector, the next band lies 0.25 eV lower. Among the states within 0.1 eV of the edge, that vertical distance falls to about 0.05 eV.", "HSE06 puts the conduction bottom at zone-boundary point k = (0.5, 0.5, 0), so the electrons' masses may differ from these.", "HSE06 puts the valence top at zone-boundary point k = (0, 0, 0.5), so the holes' masses may differ from these."], "on_the_method": {"known_error": "We have no test on bands as narrow as its electrons', whose masses depend strongly on the functional, and whose real carriers often hop as small polarons."}}, "run_times": {"this_property": ["r²SCAN+rVV10 single point with band energies, 5 runs (9 atoms, 32 k-points): from 6 s (bands at 67 k-points) to 15 s (bands at 320 k-points) on 16 vCPUs, summing to 54 s.", "r²SCAN+rVV10 single point with band energies (9 atoms, 32 k-points, bands at 1 k-point): 7 s on 4 vCPUs (Intel Xeon).", "BoltzTraP2, band interpolation and Boltzmann transport (9 atoms, 8 bands, 597 irreducible k-points): 9 s on 4 vCPUs (AMD EPYC).", "Together these used 15 vCPU-minutes."]}}